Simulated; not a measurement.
{"formula": "Ni2Si", "space_group": "P6_3/mmc", "property": "vacancy", "of": {"defect": "Si vacancy", "charge": 0}, "method": {"name": "r²SCAN supercell, relaxed in a fixed cell", "program": "dft", "known_error": "In 25 pure metals the vacancy's energy was 0.3 eV from the measured one on average and up to 1.1 eV off; no alloy or metallic compound was checked, and of magnetic compounds only two oxides, whose O vacancies were 0.3 and 0.9 eV too high."}, "notes": ["The remaining notes are on the crystal's structure and ground state.", "A real form can lie above another if it is made at high pressure or temperature. DFT can also misrank two forms, as r²SCAN puts rutile above anatase, and hcp Co above bcc."], "structure": {"cell": {"a": 3.87, "c": 4.926}, "sites": [["Ni", "2a", 0, 0, 0], ["Ni", "2c", "1/3", "2/3", 0.25], ["Si", "2d", "1/3", "2/3", 0.75]], "relaxed_in": "r²SCAN", "starting_structure": "a calculated one from the Materials Project"}, "values": {"formation_energy_with_its_atom_put_in_its_element_eV": null, "element_as": null, "change_of_net_moment_muB": null}, "ground_state": {"method": "r²SCAN", "program": "dft", "energy_above_hull_meV_per_atom": 50, "magnetic_order": "none"}, "notes_on_the_results": {"notes": ["Its energy isn't settled. The crystal itself has a lower form, into which the defect lets it relax. With the atom put back, the supercell of 84 atoms relaxes to 3 meV per atom under the crystal, or 0.28 eV in all. There Ni has moved furthest, by 0.58 Å, and to within 0.1 Å the space group is P1. In a metal, so small a gain may come from the sampling of k-points. In a supercell of 84 atoms that repeats every 10.2 Å, the calculation gave 1.92 eV for the vacancy, against Si (space group Fd-3m). The vacancy is set against the supercell relaxed without it, which lies 0.28 eV under the undistorted crystal. A lone vacancy's energy in this crystal may be very different, so nothing here counts as a value. A learned potential (PET-OMat) finds the crystal itself ready to distort, as DFT does, so DFT started from the undistorted crystal. Other minima weren't looked for, and one may be lower.", "The remaining notes are on the crystal's structure and ground state.", "The crystal lies 50 meV per atom above another structure of this formula, a measured one (COD 2310985) in space group Pnma."]}, "run_times": {"this_property": ["The learned potential PET-OMat, relaxations of a supercell with a vacancy (83 atoms, 1 defect position): 37 s on 16 vCPUs (Intel Xeon).", "r²SCAN relaxation in a fixed cell, 2 runs (3×3×3 k-mesh): 6.1 min (83 atoms, 10 steps) and 10 min (84 atoms, 9 steps) on 16 vCPUs (AMD EPYC).", "r²SCAN single point, 2 runs (83 atoms): 8 s (3×3×3 k-mesh, spin-polarised) and 15 s (180 k-points) on one H100 GPU.", "r²SCAN single point, 2 runs: 7.2 min (84 atoms, 180 k-points) and 7.9 min (83 atoms, 3×3×3 k-mesh, spin-polarised) on 16 vCPUs (AMD EPYC).", "r²SCAN single point, 2 runs (6 atoms): 7 s (378 k-points) and 48 s (2,520 k-points) on 4 vCPUs (AMD EPYC).", "Together these used 8.6 vCPU-hours and 23 s of an H100.", "Its runs, timed or not, include those on the perfect crystal, but not any shared ones behind its element's energy."]}}